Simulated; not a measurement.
{"formula": "Na2CoCl4", "space_group": "Pnma", "property": "magnetic ordering temperature, exchange couplings and magnons", "method": {"name": "r²SCAN+U (U = 2.3 eV on Co) fit to collinear orders' energies, with a classical Monte Carlo", "program": "The DFT code and UppASD 6.0.2", "known_error": "On oxides and fluorides with a U it was mostly too low, and came within a quarter of the measured ordering temperature for 7 of 9 in our first test but only 1 of 11 in a second, where it gave 0.1 to 2 times the measured one, and it was far too high for a ferromagnetic iodide."}, "notes": ["These values belong to the calculated collinear order, which may well not be the real one, and another order would have others.", "The couplings are from the energies of collinear orders, with the relaxed crystal held. 15 runs were made, in cells of up to 56 atoms. The k-meshes have 8 to 18 points.", "The magnons are from linear spin-wave theory without anisotropy.", "The Curie–Weiss temperature is much rougher than an ordering temperature, and can have the wrong sign where couplings compete.", "A coupling's neighbours are the number of such pairs that an atom of its first site has, on average.", "With the same couplings, quantum spins S would have mean-field and Curie–Weiss temperatures (S + 1)/S times as large as these classical ones.", "With a U the couplings and magnons may still be too strong. Classical spins order too low, which can hide that in the temperature.", "The remaining notes are on the crystal's structure and ground state.", "In our tests on five chlorides and bromides, the gap in r²SCAN with a U was up to 1.5 eV too narrow.", "r²SCAN+U can choose the wrong magnetic order, or give one to a crystal that really has none."], "caution": "Some of these results are doubtful; see the notes after them.", "structure": {"cell": {"a": 13.681, "b": 8.031, "c": 6.403}, "sites": [["Na", "4a", 0, 0, 0], ["Na", "4c", 0.2308, 0.25, 0.4912], ["Co", "4c", 0.4089, 0.25, 0.9102], ["Cl", "4c", 0.0631, 0.25, 0.7321], ["Cl", "4c", 0.4089, 0.25, 0.2646], ["Cl", "8d", 0.1658, 0.5247, 0.2598]], "relaxed_in": "r²SCAN+U (U = 2.3 eV on Co)", "starting_structure": "a calculated one from the Materials Project"}, "values": {"neel_temperature_K": 1.6, "mean_field_temperature_K": 2.3, "curie_weiss_temperature_K": 0.51, "model_keeps_the_order": true, "magnon_bandwidth_meV": 0.62, "fastest_magnon_speed_km_per_s": 0.19, "slowest_magnon_speed_km_per_s": 0.08, "mean_spins_with_what_they_induce_μB": {"Co": 3.0}, "chief_couplings": [{"pair": "Co–Co", "distance_Å": 4.86, "neighbours": 2, "spins": "opposed", "J_meV": -0.06}, {"pair": "Co–Co", "distance_Å": 6.4, "neighbours": 2, "spins": "parallel", "J_meV": 0.13}, {"pair": "Co–Co", "distance_Å": 6.73, "neighbours": 4, "spins": "parallel", "J_meV": 0.04}, {"pair": "Co–Co", "distance_Å": 7.07, "neighbours": 2, "spins": "opposed", "J_meV": -0.08}, {"pair": "Co–Co", "distance_Å": 7.14, "neighbours": 2, "spins": "opposed", "J_meV": 0.03}, {"pair": "Co–Co", "distance_Å": 8.03, "neighbours": 2, "spins": "parallel", "J_meV": -0.03}, {"pair": "Co–Co", "distance_Å": 8.11, "neighbours": 2, "spins": "opposed", "J_meV": 0.0}]}, "ground_state": {"method": "r²SCAN+U", "program": "dft", "energy_above_hull_meV_per_atom": 6, "magnetic_order": "antiferromagnetic", "kind_of_order_is_decided_in_this_method": false}, "notes_on_the_results": {"notes": ["Some of its fitted couplings may be false, so none of these values can be relied on.", "They are fitted to E = −Σ J e·e over pairs of unit vectors, so a positive J favours parallel spins. There are 7 couplings, out to 8.1 Å, which take in those of longer bonds. The fit misses the energies by 0.00 meV per spin, where those energies span 0.48 meV per spin.", "All of one atom's couplings add up to: Co +0.60 meV. In such a sum each counts as positive where it favours this order. In the model, parallel spins lie 0.24 meV per spin above this order, with the structure held.", "In the model this order is stable against every small turn, so no spiral, canting or other order lies lower.", "The fit has strong couplings of opposite signs at about 7.1 Å. They may stand in for a longer bond that it lacks, in which case its ordering temperature and magnons may be far off.", "The remaining notes are on the crystal's structure and ground state.", "The magnetic order is undecided, since the lowest states are too close to rank with confidence.", "The gap depends on the order: in r²SCAN+U and on the same k-points, another state, with a net moment of 3.0 μB per formula unit, has a gap that is 0.11 eV narrower."]}, "run_times": {"this_property": ["r²SCAN+U single point, 3 runs (28 atoms, 18 k-points, spin-polarised): 44 to 71 s each on 4 vCPUs (AMD EPYC), summing to 3.1 min.", "r²SCAN+U single point, 12 runs (spin-polarised): from 14 s (28 atoms, 18 k-points) to 36 s (56 atoms, 8 k-points) on 16 vCPUs (AMD EPYC), summing to 5.0 min.", "UppASD, classical Heisenberg Monte Carlo temperature scan with the model's ground state and spin waves (4 spins and 32 couplings per cell, supercells of some thousands of spins): 27 s on 16 vCPUs (AMD EPYC).", "Together these used 1.7 vCPU-hours."]}}